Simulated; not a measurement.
{"formula": "MgPd2Cu", "space_group": "I4/mmm", "property": "electric field gradients and quadrupole couplings", "method": {"name": "r²SCAN", "program": "our DFT code", "known_error": "In our tests on 74 crystals, 83 quadrupole couplings of various elements lay typically 10% from the measured ones, and within 25% four times in five, though small ones can be far off."}, "notes": ["The gradients are for atoms at rest. Vzz is the tensor's principal value of largest size. A coupling is the size of eQVzz/h, for the isotope's tabulated quadrupole moment Q (Stone, IAEA, INDC(NDS)-0833, 2021). A site's number counts its element's sites in the structure's order."], "caution": "Some of these results are doubtful; see the notes after them.", "values": {"sites": {"Mg": {"Vzz_1e21_V_per_m2": -0.04}, "Pd1": {"Vzz_1e21_V_per_m2": -4.89, "asymmetry": 0.83, "isotope": "105Pd", "quadrupole_coupling_size_MHz": 78.0, "highest_NQR_line_MHz": 21.2}, "Pd2": {"Vzz_1e21_V_per_m2": 0.89, "asymmetry": 0.0, "isotope": "105Pd", "quadrupole_coupling_size_MHz": 14.2, "highest_NQR_line_MHz": 4.26}, "Cu": {"Vzz_1e21_V_per_m2": -0.32, "asymmetry": 0.0, "Vzz_axis": "along c", "isotope": "63Cu", "quadrupole_coupling_size_MHz": 1.71, "highest_NQR_line_MHz": 0.856}}}, "structure": {"cell": {"a": 4.29, "c": 12.338}, "sites": [["Mg", "4e", 0, 0, 0.1275], ["Pd", "4c", 0, 0.5, 0], ["Pd", "4d", 0, 0.5, 0.25], ["Cu", "4e", 0, 0, 0.3771]], "relaxed_in": "r²SCAN", "starting_structure": "a calculated one, made by putting other elements into a structure from the Materials Project or the Crystallography Open Database and relaxing it with the learned potential PET-OMat"}, "ground_state": {"method": "r²SCAN", "program": "our DFT code", "energy_above_hull_meV_per_atom": 0, "magnetic_order": "none"}, "notes_on_the_results": {"notes": ["By Löwdin's projections, Cu's d orbitals hold 9.80 electrons, and dxy + dx²−y² − (dxz + dyz)/2 − dz² is 0.00, with z along the axis of Vzz. These counts move charge from anions to cations, so they compare only between sites with like neighbours, and to about 0.03 electron. A positive imbalance makes Vzz more positive, but uneven p orbitals, which aren't counted, often outweigh it.", "The gradient at Pd1 and Pd2 is what is left of large parts that cancel. In our repeats of gradients over 0.3 × 10²¹ V/m² that passed our other checks, our DFT code's and VASP's sizes differed by over a quarter at 3 of 36 sites of Pd and 12 of 55 of Pt.", "At Mg, Pd1 and Pd2, a coarser mesh of k-points may change the gradient by up to a quarter, or by 0.04 × 10²¹ V/m² where it is small.", "At Mg the asymmetry comes out as 0.00, and 25Mg's coupling and highest NQR line as 0.172 and 0.052 MHz. Only Vzz is given as a value, and it shows only that the gradient is near zero, since in a metal so small a one may be mostly the k-mesh's noise.", "Where the asymmetry is near 1, Vzz's sign and axis say little."]}, "run_times": {"this_property": ["Our DFT code, r²SCAN single point with electric field gradients (8 atoms, 4,000 k-points): 23 s on 16 vCPUs (AMD EPYC).", "Our DFT code, r²SCAN single point with electric field gradients (8 atoms, 1,728 k-points): 26 s on 4 vCPUs (AMD EPYC).", "Our DFT code, r²SCAN single point (8 atoms, 800 k-points): 24 s on 4 vCPUs (AMD EPYC).", "Together these used 9.5 vCPU-minutes."]}}